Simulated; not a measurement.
{"material": "Tl2PdSe2", "space_group": "Pbam (55)", "method": "Plane-wave PAW DFT in our DFT code, on a perfect, fully ordered crystal, which may really be disordered, or stable only at another pressure or temperature. The main method, r²SCAN, relaxed it at 0 K within its space group, and searched its primitive cell for a lower electronic or magnetic state. Its Fermi surface is in r²SCAN, PBEsol, LAK (the meta-GGA of Lebeda, Aschebrock and Kümmel), HSE06 and r²SCAN with spin–orbit coupling, all from that structure and any moments, with no further search. Spin–orbit coupling is left out unless it's named. The interpolated bands were cut into sheets at a row of energies, for a thermal mean at 295 K, and Chambers's formula was summed over the electrons' semiclassical orbits on them, without magnetic breakdown. Except in any section on phonons, the scattering isn't calculated. Every state is assumed to have either the same mean free path λ or the same relaxation time, whose size then cancels from the weak-field Hall coefficient.", "definitions": "The Hall tensor R is that of E = (R B) × J, and is negative for electrons. Its mean is a third of its trace. The Hall density is 1/|eR|, from that mean, and counts the carriers only for a single round pocket. ρλ is the resistivity times an equal path, and its mean is that of the mean conductivity. The Hall mobility is the size of the mean R over the mean resistivity, so in an anisotropic metal it mixes directions. It's left out where the anisotropy is extreme, or puts it above the mobility for every choice of axes. The ballistic conductance is per area of the named plane. x lies along a, y in the plane of a and b, and z at right angles to both.", "tests": "Our tests, as shares of a Hall tensor's largest component (or of 0.5e-10 m³/C, if that is more), for assumed scattering: in the main method, finer meshes and sheets moved about 4,000 metals' tensors at 0 K by a median 0.3%, about one in 100 by over 10%, and the worst by 56%. Our own sum over the triangles stands in for the orbits where the usual sheets failed, where ρλ differs over tenfold between directions, or where the tensors at 0 and 295 K lie very far apart. In PBEsol, VASP with BoltzTraP2 repeated 131 cells of up to 8 atoms within a median 2.5% for equal paths and 5% for equal times, though a tenth were over about 20% off, and the worst 73%. The finer settings moved the mean transverse magnetoresistance at 100 T nm by a median 0.3% of itself and up to 20%, where it's over 0.001%. HSE06's k-mesh is twice as coarse as the others', and neither it nor the phonons' meshes were tested.", "lab_check": "Our Hall coefficients missed their lab check, which was fixed beforehand for equal paths. In 15 nonmagnetic compounds at room temperature, two of them silicides and none an aluminide, the main method's differed from the measured ones by a median 59%, with one sign wrong, and 5 of 14 elements' signs were wrong too. For equal times the compounds' differed by 57%, with no sign wrong. With the phonons' own scattering they differed by 39%, with no sign wrong, in the 14 that gave a value. Most of the measurements are of films or were read off figures, and three doubtful ones were left out. Other studies of three of our worst misses, which we looked for only afterwards, differ from those used by up to tenfold and lie nearer to ours, so these figures may overstate our errors up to twofold.", "doubts": ["Dispersion may matter to its structure, and was left out, so any weakly bound layers or chains may lie too far apart.", "Some of these results are doubtful; see the notes after them."], "with_the_phonons'_scattering": "Its phonons weren't calculated, so its stability is unchecked too.", "Hall_coefficient_at_295_K_for_assumed_scattering_1e-10_m3_C": {"r²SCAN": {"equal_mean_free_paths": {"field along a": -273.0, "field along b": -1530.0, "field along c": -215.0, "mean": -672.0}, "equal_relaxation_times": {"field along a": -441.0, "field along b": -1750.0, "field along c": -386.0, "mean": -860.0}}, "PBEsol": {"equal_mean_free_paths": {"field along a": -48.3, "field along b": -177.0, "field along c": -42.4, "mean": -89.2}, "equal_relaxation_times": {"field along a": -27.1, "field along b": -165.0, "field along c": -17.6, "mean": -70.0}}, "r²SCAN with spin–orbit coupling": {"equal_mean_free_paths": {"field along a": -85.8, "field along b": -622.0, "field along c": -112.0, "mean": -273.0}, "equal_relaxation_times": {"field along a": -161.0, "field along b": -699.0, "field along c": -165.0, "mean": -342.0}}}, "no_result": {"LAK": "It has a gap, or at least no Fermi surface that could be resolved at 0 K.", "HSE06": "It has a gap, or at least no Fermi surface that could be resolved at 0 K."}, "its_mean_for_equal_paths": {"sign": "All 3 methods with a value have it negative, though they share that assumption.", "range_across_methods_1e-10_m3_C": 583.0, "as_percent_of_their_mean_size": 170.0}, "from_that_mean": {"r²SCAN": {"sign": "as of electrons", "Hall_density_1e22_per_cm3": 0.00929, "Hall_density_per_atom": 0.00243, "Hall_mobility_for_each_nm_of_path_cm2_V_s": 9.08}, "PBEsol": {"sign": "as of electrons", "Hall_density_1e22_per_cm3": 0.0699, "Hall_density_per_atom": 0.0183, "Hall_mobility_for_each_nm_of_path_cm2_V_s": 6.92}, "r²SCAN with spin–orbit coupling": {"sign": "as of electrons", "Hall_density_1e22_per_cm3": 0.0228, "Hall_density_per_atom": 0.00597, "Hall_mobility_for_each_nm_of_path_cm2_V_s": 7.62}}, "by_band_in_r²SCAN_for_equal_paths": {"about": "The bands near the Fermi level, upwards in energy, but for those with next to no part. Two that a screw axis sticks together on a face of the zone count as one.", "bands": [{"percent_of_the_conductivity": 42.9, "part_of_the_mean_Hall_coefficient_1e-10_m3_C": 454.0}, {"percent_of_the_conductivity": 57.1, "part_of_the_mean_Hall_coefficient_1e-10_m3_C": -1130.0}]}, "magnetoresistance": {"about": "The rise of the resistivity in a field, in % and to no finer than 0.001, for equal paths. It depends only on the field times the path. A mean is over fields and currents along x, y and z. These values have no lab check.", "transverse_mean": {"r²SCAN": {"100 T nm": 4.7, "1000 T nm": 270.0}, "PBEsol": {"100 T nm": 2.4, "1000 T nm": 120.0}, "r²SCAN with spin–orbit coupling": {"100 T nm": 3.4, "1000 T nm": 200.0}}, "longitudinal_mean": {"r²SCAN": {"100 T nm": 0.22, "1000 T nm": 1.8}, "PBEsol": {"100 T nm": 0.54, "1000 T nm": 9.0}, "r²SCAN with spin–orbit coupling": {"100 T nm": 0.18, "1000 T nm": 1.9}}, "in_r²SCAN_at_100_T_nm": {"field along x": {"current along x": 0.35, "current along y": 6.6, "current along z": 7.2}, "field along y": {"current along x": 3.6, "current along y": 0.13, "current along z": 3.0}, "field along z": {"current along x": 4.5, "current along y": 3.7, "current along z": 0.18}}}, "Fermi_surface": {"r²SCAN": {"rho_lambda_1e-16_ohm_m2": {"along a": 1240.0, "along b": 554.0, "along c": 692.0, "mean": 740.0}, "mean_speed_1e5_m_s": 2.36, "ballistic_conductance_1e15_S_m2": {"(001)": 0.0103, "(100)": 0.00717, "(010)": 0.0118, "(110)": 0.00873, "(101)": 0.00964, "(011)": 0.0106, "(111)": 0.00994}}, "PBEsol": {"rho_lambda_1e-16_ohm_m2": {"along a": 179.0, "along b": 101.0, "along c": 128.0, "mean": 129.0}, "mean_speed_1e5_m_s": 3.44, "ballistic_conductance_1e15_S_m2": {"(001)": 0.0568, "(100)": 0.0459, "(010)": 0.0646, "(110)": 0.0528, "(101)": 0.0552, "(011)": 0.0586, "(111)": 0.0566}}, "r²SCAN with spin–orbit coupling": {"rho_lambda_1e-16_ohm_m2": {"along a": 532.0, "along b": 270.0, "along c": 359.0, "mean": 359.0}, "mean_speed_1e5_m_s": 2.72, "ballistic_conductance_1e15_S_m2": {"(001)": 0.0204, "(100)": 0.0158, "(010)": 0.0241, "(110)": 0.0188, "(101)": 0.0195, "(011)": 0.0211, "(111)": 0.0201}}}, "at_0_K": {"Hall_coefficient_1e-10_m3_C": {"r²SCAN": {"equal_mean_free_paths": {"field along a": 406.0, "field along b": -3890.0, "field along c": 5.07, "mean": -1160.0}, "equal_relaxation_times": {"field along a": -1790.0, "field along b": -6260.0, "field along c": -2000.0, "mean": -3350.0}}, "PBEsol": {"equal_mean_free_paths": {"field along a": -53.0, "field along b": -210.0, "field along c": -55.8, "mean": -106.0}, "equal_relaxation_times": {"field along a": -37.2, "field along b": -197.0, "field along c": -24.4, "mean": -86.3}}, "LAK": "It has a gap, or at least no Fermi surface that could be resolved at 0 K.", "HSE06": "It has a gap, or at least no Fermi surface that could be resolved at 0 K.", "r²SCAN with spin–orbit coupling": {"equal_mean_free_paths": {"field along a": -84.4, "field along b": -820.0, "field along c": -114.0, "mean": -339.0}, "equal_relaxation_times": {"field along a": -277.0, "field along b": -1070.0, "field along c": -302.0, "mean": -550.0}}}, "largest_change_of_a_component_with_finer_meshes_and_sheets_in_r²SCAN": {"equal_mean_free_paths": {"1e-10_m3_C": 4.4, "percent_of_the_largest_component": 0.1}, "equal_relaxation_times": {"1e-10_m3_C": 5.3, "percent_of_the_largest_component": 0.1}}}, "copper_calculated_likewise": {"Hall_coefficient_at_295_K_1e-10_m3_C": {"with_the_phonons'_scattering": {"r²SCAN": -0.399, "PBEsol": -0.389, "RPBE": -0.477}, "equal_mean_free_paths": {"r²SCAN": -0.357, "PBEsol": -0.358, "LAK": -0.35, "HSE06": -0.375}, "equal_relaxation_times": {"r²SCAN": -0.452, "PBEsol": -0.453, "LAK": -0.444, "HSE06": -0.472}}, "transverse_magnetoresistance_at_100_T_nm_percent": {"r²SCAN": 0.027, "PBEsol": 0.027, "LAK": 0.027, "HSE06": 0.028}}, "structure_in_r²SCAN": {"conventional_cell": {"lengths_A": [6.1168, 11.5226, 3.7091], "angles_deg": [90.0, 90.0, 90.0]}, "primitive_vectors_A": [[6.1168, 0.0, 0.0], [0.0, 11.5226, 0.0], [0.0, 0.0, 3.7091]], "fractional_sites": [["Tl", 0.1122, 0.347, 0.0], ["Tl", 0.8878, 0.653, 0.0], ["Tl", 0.3878, 0.847, 0.0], ["Tl", 0.6122, 0.153, 0.0], ["Pd", 0.0, 0.0, 0.0], ["Pd", 0.5, 0.5, 0.0], ["Se", 0.1762, 0.1112, 0.5], ["Se", 0.8238, 0.8888, 0.5], ["Se", 0.3238, 0.6112, 0.5], ["Se", 0.6762, 0.3888, 0.5]]}, "notes_on_the_results": {"doubts": ["In r²SCAN and r²SCAN with spin–orbit coupling its Fermi surface is small, so a slight shift of its bands or slight doping could change these values greatly.", "It has a gap, or nearly one, in LAK and HSE06, so it may be no metal. A hybrid's coarse mesh can open a false gap.", "In r²SCAN its ρλ differs 2.2-fold between directions, so a polycrystal's Hall coefficient can lie far from this mean."]}, "run_times": ["r²SCAN relaxation of the crystal, with a search for lower electronic states, in our DFT code (10 atoms): 134 s on 32 vCPUs (AMD EPYC).", "r²SCAN Fermi sheets at 295 K, with their orbits in a magnetic field, in our DFT code (10 atoms): 32 s on 16 vCPUs (AMD EPYC).", "r²SCAN Fermi sheets at 0 K, with their orbits in a magnetic field, in our DFT code, 2 runs (10 atoms): 22 to 104 s each on 16 vCPUs (AMD EPYC, Intel Xeon).", "PBEsol Fermi sheets at 295 K, with their orbits in a magnetic field, in our DFT code (10 atoms): 112 s on 16 vCPUs (Intel Xeon).", "PBEsol Fermi sheets at 0 K, with their orbits in a magnetic field, in our DFT code (10 atoms): 27 s on 16 vCPUs (Intel Xeon).", "LAK Fermi sheets at 295 K, with their orbits in a magnetic field, in our DFT code (10 atoms): 27 s on 16 vCPUs (AMD EPYC).", "LAK Fermi sheets at 0 K, with their orbits in a magnetic field, in our DFT code (10 atoms): 38 s on 16 vCPUs (Intel Xeon).", "HSE06 Fermi sheets at 295 K, with their orbits in a magnetic field, in our DFT code (10 atoms): 113 s on 16 vCPUs (Intel Xeon).", "HSE06 Fermi sheets at 0 K, with their orbits in a magnetic field, in our DFT code (10 atoms): 162 s on 16 vCPUs (Intel Xeon).", "r²SCAN with spin–orbit coupling Fermi sheets at 295 K, with their orbits in a magnetic field, in our DFT code (10 atoms): 106 s on 16 vCPUs (AMD EPYC).", "r²SCAN with spin–orbit coupling Fermi sheets at 0 K, with their orbits in a magnetic field, in our DFT code (10 atoms): 472 s on 16 vCPUs (Intel Xeon)."]}